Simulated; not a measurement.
{"material": "amorphous Hf₆₉Nb₂₅Bi₆ oxide", "family": "optical oxide films and glasses", "design": {"base": "Hf", "second": "Bi", "second_percent": 6, "third": "Nb", "third_percent": 25, "fourth": null, "fourth_percent": 0}, "nominal_atomic_percent": {"Bi": 1.94, "Hf": 22.29, "Nb": 8.08, "O": 67.69}, "method": "One cell of this glass, which learned potentials quenched from the melt and DFT then relaxed. One cell's values scatter about the glass's. Springs kept the hot anions from pairing. So fast a quench leaves more disorder than a real glass has, and the composition may really crystallise or unmix. VASP then calculated the cells in r²SCAN+rVV10 at one k-point, without spin. A cell counts as relaxed if no force is over 0.15 eV/Å. A learned potential proposes how the ions follow a strain or a field, and directions in which it slides are pinned. That can leave one cell's modulus a fifth too high. The moduli are Voigt's averages, an upper bound. Neighbours are counted within 1.32 times the cation's usual distance to its three nearest anions, and their means are over the cations. The mean bond length averages each kind of bond's median. The formation energy is from the elements' crystals and molecules, whose runs had their own cutoff and k-meshes, with no correction. The electrons' responses are plain r²SCAN's. The spectrum is of independent electrons on a finer mesh, with the empty bands raised by HSE06's shift. Tauc's line is fitted where α is 30,000 to 200,000 per cm, and no gap is given where it ends well below the cells' lowest transitions. The index is at 633 nm, from ε∞ in a finite field, with that spectrum's dispersion.", "check_against_measurements": {"summary": "Against measurements on dense films and bulk glasses of oxides and oxynitrides, this method's mean error, and its root-mean-square error in a change, were: density 1% low and 5% (45 cases); Young's modulus 18% low and 21% (29 cases); index 1% high and 3% (34 cases); dielectric constant κ 3% low and 37% (76 cases); Tauc gap 13% low and 23% (31 cases, and 1 with no value). Over amorphous materials of all sorts, they were 1% high and 2% for 50 bond lengths, and 1% high and 13% for 53 coordination numbers. No formation energy or thermal conductivity was compared.", "properties": {"density": {"bar": "met", "least_change_taken_as_resolved": "12%"}, "Young's modulus": {"bar": "missed, with an error in a change of 21% (23% among films), against a bar of 11% and 64% for predicting no change", "least_change_taken_as_resolved": "26%"}, "refractive index": {"bar": "missed, with an error in a change of 4.1% among films, against a bar of 3.5% and 19% for predicting no change", "least_change_taken_as_resolved": "7%"}, "dielectric constant κ": {"bar": "missed, with an error in a change of 37% (45% among films), against a bar of 15% and 90% for predicting no change", "least_change_taken_as_resolved": "57%"}, "Tauc gap": {"bar": "missed, with an error in a change of 23%, against a bar of 9% and 39% for predicting no change", "least_change_taken_as_resolved": "26%"}, "mean bond length": {"bar": "missed, with an error in a change of 2.7% among films, against a bar of 2% and 22% for predicting no change", "least_change_taken_as_resolved": "4%"}, "mean coordination number": {"bar": "missed, with an error in a change of 13% (15% among films), against a bar of 10% and 69% for predicting no change", "least_change_taken_as_resolved": "17%"}}}, "atoms_in_the_cell": {"Bi": 2, "Hf": 22, "Nb": 8, "O": 67}, "density_g_per_cm3": 7.748, "youngs_modulus_gpa": 120.002, "mean_coordination": 6.0, "mean_bond_length_angstrom": 2.075, "formation_energy_ev_per_atom": -3.371, "bulk_modulus_gpa": 96.271, "shear_modulus_gpa": 46.431, "failures": [], "structure_from_the_learned_potential": {"cubic_cell_side_angstrom": 10.967, "positions_angstrom": {"Bi": [[6.06, 3.167, 6.446], [10.837, 6.057, 2.477]], "Hf": [[3.335, 1.248, 4.476], [2.975, 6.268, 6.95], [0.503, 3.375, 6.354], [10.692, 8.797, 5.158], [2.928, 3.495, 8.861], [7.855, 8.453, 7.66], [1.121, 10.558, 2.13], [1.865, 8.527, 9.77], [3.615, 4.637, 3.607], [1.245, 0.798, 10.07], [8.987, 5.963, 5.478], [6.303, 4.131, 0.642], [5.86, 7.072, 5.41], [6.618, 7.769, 2.345], [1.359, 0.397, 7.15], [3.385, 2.555, 1.079], [10.572, 6.527, 8.341], [0.436, 2.515, 2.793], [5.338, 1.151, 9.518], [3.537, 6.138, 0.393], [5.867, 5.732, 8.485], [8.929, 0.156, 9.44]], "Nb": [[7.278, 4.682, 3.425], [5.594, 8.578, 10.386], [3.08, 7.879, 3.863], [8.903, 0.7, 6.019], [9.103, 8.247, 10.73], [8.974, 10.582, 3.098], [4.752, 10.031, 6.308], [9.891, 3.645, 10.629]], "O": [[10.748, 4.866, 9.513], [1.8, 6.973, 0.112], [1.901, 1.971, 5.955], [7.771, 9.394, 9.498], [2.599, 9.308, 2.79], [4.449, 4.414, 1.693], [10.328, 6.978, 4.34], [6.875, 4.131, 8.145], [0.151, 3.563, 4.443], [5.091, 10.744, 7.928], [1.452, 0.914, 3.619], [1.443, 1.53, 1.061], [10.552, 3.842, 1.392], [7.296, 1.266, 9.499], [1.974, 4.512, 7.236], [3.781, 5.449, 8.686], [6.998, 3.212, 2.404], [10.237, 0.802, 2.17], [7.533, 9.639, 2.414], [5.522, 5.604, 10.481], [2.751, 4.212, 10.741], [9.731, 7.772, 6.747], [5.136, 0.322, 5.03], [10.059, 2.0, 6.745], [10.954, 10.613, 5.972], [3.178, 1.61, 10.156], [8.143, 4.078, 10.736], [10.784, 8.133, 9.694], [6.931, 5.781, 1.851], [1.415, 9.992, 0.209], [6.08, 7.781, 8.638], [1.621, 8.284, 4.99], [2.997, 6.499, 2.506], [10.294, 5.149, 6.782], [3.826, 7.931, 9.885], [9.476, 10.033, 0.186], [5.31, 2.49, 0.123], [9.586, 7.234, 1.258], [3.988, 3.091, 4.773], [5.518, 5.314, 4.109], [7.417, 6.583, 6.734], [9.15, 5.067, 3.367], [10.654, 9.447, 3.112], [3.858, 1.329, 2.541], [2.907, 10.604, 5.977], [4.935, 7.748, 1.108], [7.492, 6.994, 4.124], [8.638, 10.368, 7.459], [7.226, 7.941, 0.385], [4.971, 5.714, 6.627], [2.81, 5.954, 4.929], [5.067, 8.083, 3.723], [2.243, 10.352, 8.735], [7.354, 1.463, 6.561], [8.841, 9.803, 4.868], [1.532, 7.294, 8.003], [7.769, 4.306, 5.293], [3.996, 8.067, 5.991], [5.274, 10.347, 10.615], [4.578, 2.583, 8.181], [1.351, 2.202, 8.445], [10.835, 0.045, 8.722], [2.168, 3.553, 2.588], [10.147, 1.837, 10.295], [8.633, 1.18, 4.136], [8.707, 7.013, 9.096], [6.439, 8.942, 6.196]]}}, "structure_relaxed_by_dft": {"cubic_cell_side_angstrom": 10.97, "positions_angstrom": {"Bi": [[6.07, 3.148, 6.449], [10.858, 6.028, 2.451]], "Hf": [[3.334, 1.262, 4.485], [2.985, 6.274, 6.965], [0.513, 3.391, 6.37], [10.69, 8.78, 5.145], [2.941, 3.506, 8.862], [7.845, 8.462, 7.653], [1.148, 10.583, 2.134], [1.849, 8.539, 9.774], [3.612, 4.653, 3.599], [1.25, 0.812, 10.076], [8.983, 5.956, 5.474], [6.296, 4.149, 0.64], [5.861, 7.06, 5.419], [6.608, 7.772, 2.355], [1.346, 0.41, 7.153], [3.381, 2.564, 1.08], [10.565, 6.542, 8.333], [0.43, 2.518, 2.802], [5.325, 1.149, 9.541], [3.531, 6.152, 0.385], [5.902, 5.73, 8.474], [8.929, 0.16, 9.433]], "Nb": [[7.272, 4.686, 3.418], [5.587, 8.573, 10.383], [3.081, 7.882, 3.888], [8.954, 0.672, 6.004], [9.089, 8.246, 10.725], [9.002, 10.573, 3.065], [4.758, 10.045, 6.311], [9.887, 3.648, 10.624]], "O": [[10.733, 4.88, 9.511], [1.78, 6.981, 0.128], [1.919, 1.98, 5.966], [7.771, 9.391, 9.49], [2.601, 9.327, 2.836], [4.439, 4.445, 1.68], [10.334, 6.961, 4.33], [6.89, 4.106, 8.158], [0.174, 3.585, 4.455], [5.095, 10.758, 7.933], [1.446, 0.938, 3.636], [1.445, 1.544, 1.064], [10.557, 3.855, 1.384], [7.286, 1.254, 9.498], [1.991, 4.518, 7.245], [3.802, 5.454, 8.694], [6.96, 3.214, 2.405], [10.266, 0.799, 2.143], [7.535, 9.617, 2.434], [5.528, 5.621, 10.471], [2.742, 4.218, 10.742], [9.717, 7.764, 6.735], [5.142, 0.35, 5.046], [10.134, 1.956, 6.754], [10.967, 10.586, 5.969], [3.186, 1.614, 10.161], [8.134, 4.065, 10.737], [10.774, 8.147, 9.688], [6.932, 5.787, 1.846], [1.412, 10.003, 0.212], [6.058, 7.794, 8.633], [1.615, 8.257, 5.024], [2.969, 6.512, 2.517], [10.292, 5.145, 6.784], [3.803, 7.923, 9.898], [9.447, 10.037, 0.196], [5.305, 2.5, 0.13], [9.581, 7.225, 1.248], [3.995, 3.105, 4.759], [5.503, 5.344, 4.098], [7.406, 6.577, 6.751], [9.149, 5.038, 3.38], [10.678, 9.458, 3.107], [3.834, 1.319, 2.537], [2.909, 10.602, 5.983], [4.929, 7.733, 1.111], [7.494, 6.98, 4.128], [8.657, 10.353, 7.454], [7.209, 7.955, 0.389], [4.977, 5.693, 6.632], [2.816, 5.948, 4.942], [5.067, 8.093, 3.738], [2.24, 10.359, 8.735], [7.422, 1.465, 6.546], [8.848, 9.801, 4.846], [1.526, 7.284, 8.023], [7.733, 4.322, 5.3], [4.0, 8.058, 6.006], [5.261, 10.342, 10.622], [4.585, 2.575, 8.184], [1.36, 2.215, 8.455], [10.844, 0.047, 8.727], [2.158, 3.564, 2.586], [10.147, 1.84, 10.288], [8.728, 1.178, 4.125], [8.692, 7.019, 9.093], [6.436, 8.944, 6.195]]}}, "run_times": ["melt and quench on the learned potential PET-MAD-S 1.6 (with VASP's single points, to correct its pressure), 6 runs (99 atoms): 6,188 to 8,534 s each on 4 vCPUs (AMD EPYC).", "r²SCAN+rVV10 relaxation in VASP, 6 runs (99 atoms): 338 to 886 s each on 16 vCPUs (AMD EPYC, Intel Xeon).", "r²SCAN response to a field in VASP, 4 runs (99 atoms): 2,414 to 3,057 s each on 16 vCPUs (AMD EPYC).", "r²SCAN response to a field in VASP (again, by damped steps, as the Born charges had missed their sum rule), 2 runs (99 atoms): 4,885 to 5,458 s each on 16 vCPUs (AMD EPYC).", "r²SCAN+rVV10 force constants in VASP, 4 runs (99 atoms): 699 to 1,192 s each on 16 vCPUs (AMD EPYC, Intel Xeon).", "r²SCAN+rVV10 elastic constants in VASP, 6 runs (99 atoms): 934 to 2,097 s each on 16 vCPUs (AMD EPYC, Intel Xeon).", "HSE06 levels in VASP, 4 runs (99 atoms): 186 to 452 s each on 16 vCPUs (AMD EPYC, Intel Xeon).", "r²SCAN optical spectrum in VASP, 4 runs (99 atoms): 591 to 885 s each on 16 vCPUs (AMD EPYC, Intel Xeon)."]}